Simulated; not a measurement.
{"formula": "Fe5Rh", "space_group": "Cmmm", "property": "orbital make-up of the electronic states", "method": {"name": "r²SCAN, with Löwdin's projections of the states", "program": "our DFT code", "known_error": "In our tests on 61 crystals, our DFT code and VASP agreed within 0.05 eV on a centre and 1 point on a share nine times in ten, but another choice of orbitals often changes a share by 10 to 60% of itself, and typically moves a centre by 0.1 eV, or by 0.3 for an early metal's d and 0.7 for a metal's p."}, "notes": ["Our DFT code projects the states on free atoms' orbitals, made orthogonal by Löwdin's method, and our own script averages over energy, so counts and shares are approximate.", "A shell's centre is the mean energy of the middle 80% of its filled states, over all its element's atoms, and its marks are the means around their 10% and 90% points. Its count includes its share of the bonds, so a formally empty shell has one too.", "Energies are from the Fermi level, and states are counted down to −12 eV. A shell may have gaps between its marks, so its centre is a mean and needn't be a level. Weight in a distant band can pull a mark far out, and the centre too.", "Densities of states are of both spins, and are converged to about 5%, except beside narrow peaks and in dips. Those at the Fermi level are averaged over about 0.1 eV, so beside a steep edge they take in its tail.", "The rest of the states lies in shells that aren't named, such as most elements' outer s, or in no orbital, as between the atoms. Most metals' empty p shells aren't projected on, so their neighbours' counts and shares take in part of that weight.", "The remaining notes are on the crystal's structure and ground state.", "r²SCAN puts the magnetic metals Cr, Fe and Co too low in energy beside many of their compounds, so one that has been made can seem unstable, most of all where that element is among its competing phases.", "r²SCAN can give a metal moments that are too large, or that the real one lacks, and can choose the wrong order."], "caution": "The crystal's structure or ground state is in some doubt; see the notes after the results.", "values": {"filled_shells": {"Fe 3d": {"electrons_per_atom": 6.7, "centre_eV": -2.5, "lower_mark_eV": -4.6, "upper_mark_eV": -0.7}, "Rh 4d": {"electrons_per_atom": 8.4, "centre_eV": -3.11, "lower_mark_eV": -5.1, "upper_mark_eV": -1.0}}, "states_at_the_fermi_level_per_eV_per_atom": 0.48, "mean_states_per_eV_per_atom_in_ranges_from_the_fermi_level": {"−1.5 to 0 eV": 1.31, "−0.3 to 0 eV": 0.7, "0 to 0.3 eV": 0.31, "0 to 1.5 eV": 0.56}, "shares_at_the_fermi_level_percent": {"Fe 3d": 77, "Rh 4d": 7, "the rest": 16}, "states_at_the_fermi_level_per_eV_per_atom_of_its_element": {"Fe 3d": 0.44, "Rh 4d": 0.21}}, "structure": {"cell": {"a": 4.111, "b": 8.788, "c": 4.087}, "sites": [["Fe", "2a", 0, 0, 0], ["Fe", "4i", 0, 0.3297, 0], ["Fe", "4j", 0, 0.1667, 0.5], ["Rh", "2c", 0.5, 0, 0.5]], "relaxed_in": "r²SCAN", "starting_structure": "a calculated one from the Alexandria database"}, "ground_state": {"method": "r²SCAN", "program": "our DFT code", "energy_above_hull_meV_per_atom": 8, "magnetic_order": "ferromagnetic"}, "notes_on_the_results": {"notes": ["Within 1.5 eV of the Fermi level the density of states, per eV and atom and averaged over about 0.1 eV, is highest (1.77) at −0.80 eV. It stays above half of that from −2.88 to −0.28 eV, which reaches beyond those 1.5 eV. Within 1.5 eV of the Fermi level it is lowest (0.25) at +0.25 eV.", "The remaining notes are on the crystal's structure and ground state.", "Another structure of this formula, one from Alexandria in space group C2/m, lies 8 meV per atom below the crystal.", "The ground state leaves out spin–orbit coupling, which is strong on Rh, and can change or remove the moments, and with them the order and any gap."]}, "run_times": {"this_property": ["Our DFT code, r²SCAN single point with density of states (6 atoms, 900 k-points, 5,184-point k-mesh for the density of states, spin-polarised): 1.8 min on 16 vCPUs (Intel Xeon)."]}}